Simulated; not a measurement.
{"formula": "RaZnAm2S5", "space_group": "I4/mcm", "property": "orbital make-up of the electronic states", "method": {"name": "r²SCAN, with Löwdin's projections of the states", "program": "our DFT code", "known_error": "In our tests on 61 crystals, our DFT code and VASP agreed within 0.05 eV on a centre and 1 point on a share nine times in ten, but another choice of orbitals often changes a share by 10 to 60% of itself, and typically moves a centre by 0.1 eV, or by 0.3 for an early metal's d and 0.7 for a metal's p."}, "notes": ["Our DFT code projects the states on free atoms' orbitals, made orthogonal by Löwdin's method, and our own script averages over energy, so counts and shares are approximate.", "A shell's centre is the mean energy of the middle 80% of its filled states, over all its element's atoms, and its marks are the means around their 10% and 90% points. Its count includes its share of the bonds, so a formally empty shell has one too.", "In our tests against measurement (in arXiv:1505.05245 and arXiv:2007.11150), r²SCAN put the d states of Zn and Cd 1.6 to 3.2 eV too high.", "Energies are from the Fermi level, and states are counted down to −12 eV, or −17 for Zn 3d, Am 6d and S 3p. A shell may have gaps between its marks, so its centre is a mean and needn't be a level. Weight in a distant band can pull a mark far out, and the centre too.", "In reality the 5f states of Am are much changed by spin–orbit coupling and by correlation, which are left out, so their figures are only a rough guide.", "Densities of states are of both spins, and are converged to about 5%, except beside narrow peaks and in dips. Those at the Fermi level are averaged over about 0.1 eV, so beside a steep edge they take in its tail.", "The rest of the states lies in shells that aren't named, such as most elements' outer s, or in no orbital, as between the atoms. Most metals' empty p shells aren't projected on, so their neighbours' counts and shares take in part of that weight.", "The empty d shell of Ra is projected on for the shares, and not for the counts.", "The d shells of Ra and Am are wide enough to take in part of the neighbours' states, so their weight in the filled states and at the Fermi level can be too high.", "The remaining notes are on the crystal's structure and ground state.", "Nearly all the compounds of Am and Ra from which the hull is built are copies of like elements' compounds, so a missing competing phase is likelier than usual.", "A partly filled 5f shell has several states in r²SCAN, and a calculation can end in one that is up to 0.1 eV per atom above the lowest, with another gap and another ranking of the magnetic orders. In our tests against measurement, r²SCAN bound trivalent americium too weakly, by about 0.8 eV for each Am atom, and tetravalent by 0.4. So it can make americium divalent where it really isn't.", "The ground state's moments on americium are the spins alone, without the orbital moments that spin–orbit coupling brings. In trivalent americium, the usual kind, the orbital moment cancels the spin, so americium may really have no moment.", "r²SCAN puts the filled 5f levels of americium too high and the empty ones too low, which can close a gap, and then makes its magnetic order unreliable.", "r²SCAN can give a metal moments that are too large, or that the real one lacks, and can choose the wrong order."], "caution": "The crystal's structure or ground state is in some doubt; see the notes after the results.", "structure": {"cell": {"a": 7.832, "c": 13.775}, "sites": [["Ra", "4a", 0, 0, 0.25], ["Zn", "4b", 0, 0.5, 0.25], ["Am", "8h", 0.1649, 0.6649, 0], ["S", "4c", 0, 0, 0], ["S", "16l", 0.1485, 0.6485, 0.3671]], "relaxed_in": "r²SCAN", "starting_structure": "a guess, made by putting other elements into another crystal's structure, with its cell estimated from like compounds, by learned potentials and a fit to DFT's volumes"}, "values": {"filled_shells": {"Zn 3d": {"electrons_per_atom": 10.0, "centre_eV": -6.81, "lower_mark_eV": -6.9, "upper_mark_eV": -6.2}, "Am 6d": {"electrons_per_atom": 2.0, "centre_eV": null, "lower_mark_eV": null, "upper_mark_eV": -1.4}, "Am 5f": {"electrons_per_atom": 6.4, "centre_eV": -0.81, "lower_mark_eV": -1.8, "upper_mark_eV": -0.3}, "S 3p": {"electrons_per_atom": 4.8, "centre_eV": -2.42, "lower_mark_eV": -4.4, "upper_mark_eV": -0.9}}, "states_at_the_fermi_level_per_eV_per_atom": 0.62, "mean_states_per_eV_per_atom_in_ranges_from_the_fermi_level": {"−1.5 to 0 eV": 1.26, "−0.3 to 0 eV": 0.85, "0 to 0.3 eV": 0.59, "0 to 1.5 eV": 0.15}, "shares_at_the_fermi_level_percent": {"Am 5f": 67, "S 3p": 28, "Am 6d": 2, "Ra 6d": 1, "the rest": 2}, "states_at_the_fermi_level_per_eV_per_atom_of_its_element": {"Ra 6d": 0.039, "Zn 3d": 0.013, "Am 6d": 0.057, "Am 5f": 1.86, "S 3p": 0.31}}, "ground_state": {"method": "r²SCAN", "program": "our DFT code", "energy_above_hull_meV_per_atom": 33, "magnetic_order": "ferromagnetic"}, "notes_on_the_results": {"notes": ["Part of Am 6d lies far down, among the s bands, which pull its lower mark down to −12.5 eV, and can pull its centre too, which comes out at −4.97 eV, so neither is given as a value.", "Within 1.5 eV of the Fermi level the density of states, per eV and atom and averaged over about 0.1 eV, is highest (1.99) at −0.55 eV. It stays above half of that from −1.03 to −0.23 eV. Within 1.5 eV of the Fermi level it is lowest (0.000) at +1.10 eV.", "The remaining notes are on the crystal's structure and ground state.", "Spin–orbit coupling takes the ground state's density of states at the Fermi level from 0.62 to 0.90 per eV per atom. So large a change may come from a sharp peak, and is then unreliable."]}, "run_times": {"this_property": ["Our DFT code, r²SCAN single point with density of states, 2 runs (18 atoms, 5×5×5 k-mesh, 10×10×10 k-mesh for the density of states, spin-polarised): 83 s to 2.2 min each on 16 vCPUs.", "Of these, the runs added for the analysis of the shells used 35 vCPU-minutes.", "Of these, the runs added for the analysis of the Fermi level used 22 vCPU-minutes."]}}